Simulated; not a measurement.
{"series": "β-Hydride elimination from X in SnMe3X, in the gas", "what_changes": "the ligand X", "about": "These values are gathered from the members' own records, and the series may have further members that aren't given here. A pair of members is compared in the methods that have both. The methods disagree on it if two put it in opposite orders, each by more than any stated margin, and it's otherwise too close to tell if one is within that margin. Signs are counted likewise. A percentage is null where the mean size is within the margin. Agreement between methods doesn't show that they're right.", "quantities": [{"quantity": "the reaction's enthalpy at 298 K, in kJ/mol", "methods_and_checks": ["Single points, in Gaussian bases, on PBE0-D3(BJ) structures, with shared vibrational and spin–orbit terms. CCSD(T) is in a triple-zeta basis, with MP2's correction to quadruple zeta. A member may never have been made. The check that follows covers only the members that are marked as within it. On 16 measured enthalpies of reductive elimination (of H2, CH4, SiH4 or a halogen, mostly from groups 13 and 14), ωB97M-V is off by a mean of 11 kJ/mol (3.7%), and passes the marks that were set beforehand."], "members": [{"member": "SnMe3Et (X = Et)", "ωB97M-V": 106.1, "PBE0-D3(BJ)": 119.0, "r²SCAN-D4": 110.1, "ωB97M(2)": 108.5, "CCSD(T)": 105.6}, {"member": "SnMe3(nPr) (X = nPr, propyl)", "ωB97M-V": 96.4, "PBE0-D3(BJ)": 106.0, "r²SCAN-D4": 96.8, "ωB97M(2)": 98.6, "CCSD(T)": 97.4}, {"member": "SnMe3(iPr) (X = iPr, isopropyl)", "ωB97M-V": 92.2, "PBE0-D3(BJ)": 102.3, "r²SCAN-D4": 93.2, "ωB97M(2)": 95.1, "CCSD(T)": 94.1}, {"member": "SnMe3(nBu) (X = nBu, butyl)", "ωB97M-V": 99.3, "PBE0-D3(BJ)": 108.7, "r²SCAN-D4": 99.4, "ωB97M(2)": 101.6, "CCSD(T)": 100.4}, {"member": "SnMe3(iBu) (X = iBu, isobutyl)", "ωB97M-V": 89.2, "PBE0-D3(BJ)": 96.2, "r²SCAN-D4": 87.1, "ωB97M(2)": 91.9, "CCSD(T)": 91.7}, {"member": "SnMe3(tBu) (X = tBu, tert-butyl)", "ωB97M-V": 84.8, "PBE0-D3(BJ)": 91.8, "r²SCAN-D4": 83.1, "ωB97M(2)": 88.1, "CCSD(T)": 88.4}, {"member": "SnMe3(vinyl) (X = vinyl, vinyl)", "ωB97M-V": 158.0, "PBE0-D3(BJ)": 176.5, "r²SCAN-D4": 167.2, "ωB97M(2)": 155.4, "CCSD(T)": 155.4}, {"member": "SnMe3(NHMe) (X = NHMe, methylamido)", "ωB97M-V": 102.6, "PBE0-D3(BJ)": 113.3, "r²SCAN-D4": 108.6, "ωB97M(2)": 104.7, "CCSD(T)": 101.5}, {"member": "SnMe3(NHEt) (X = NHEt, ethylamido)", "ωB97M-V": 84.5, "PBE0-D3(BJ)": 92.6, "r²SCAN-D4": 86.7, "ωB97M(2)": 87.2, "CCSD(T)": 86.5}, {"member": "SnMe3(NHiPr) (X = NHiPr, isopropylamido)", "ωB97M-V": 77.2, "PBE0-D3(BJ)": 81.9, "r²SCAN-D4": 76.5, "ωB97M(2)": 80.6, "CCSD(T)": 81.0}, {"member": "SnMe3(NMe2) (X = NMe2, dimethylamido)", "ωB97M-V": 90.5, "PBE0-D3(BJ)": 98.7, "r²SCAN-D4": 93.2, "ωB97M(2)": 92.7, "CCSD(T)": 90.6}, {"member": "SnMe3(NEtMe) (X = NEtMe, ethylmethylamido)", "ωB97M-V": 71.6, "PBE0-D3(BJ)": 76.2, "r²SCAN-D4": 70.2, "ωB97M(2)": 73.6, "CCSD(T)": 73.8}, {"member": "SnMe3(NEt2) (X = NEt2, diethylamido)", "ωB97M-V": 72.2, "PBE0-D3(BJ)": 76.5, "r²SCAN-D4": 69.8, "ωB97M(2)": 73.4, "CCSD(T)": 74.2}, {"member": "SnMe3(NiPr2) (X = NiPr2, diisopropylamido)", "ωB97M-V": 64.4, "PBE0-D3(BJ)": 66.0, "r²SCAN-D4": 57.7, "ωB97M(2)": 65.4, "CCSD(T)": 66.8}, {"member": "SnMe3(OMe) (X = OMe, methoxo)", "ωB97M-V": 116.0, "PBE0-D3(BJ)": 123.1, "r²SCAN-D4": 124.9, "ωB97M(2)": 116.4, "CCSD(T)": 115.3}, {"member": "SnMe3(OEt) (X = OEt, ethoxo)", "ωB97M-V": 92.8, "PBE0-D3(BJ)": 96.8, "r²SCAN-D4": 97.3, "ωB97M(2)": 95.1, "CCSD(T)": 96.3}, {"member": "SnMe3(OiPr) (X = OiPr, isopropoxo)", "ωB97M-V": 80.1, "PBE0-D3(BJ)": 81.4, "r²SCAN-D4": 81.6, "ωB97M(2)": 83.0, "CCSD(T)": 85.7}, {"member": "SnMe3(O2CH) (X = O2CH, formato)", "ωB97M-V": 52.9, "PBE0-D3(BJ)": 50.8, "r²SCAN-D4": 50.2, "ωB97M(2)": 48.4, "CCSD(T)": 50.5}], "agreement": {"margin": 4.0, "all methods": {"on_each_member's_sign": {"agree": 18, "disagree": 0}, "on_each_pair's_order": {"agree": 132, "disagree": 1, "too_close_to_tell": 20}}, "PBE0-D3(BJ) against ωB97M-V": {"on_each_member's_sign": {"agree": 18, "disagree": 0}, "on_each_pair's_order": {"agree": 138, "disagree": 0, "too_close_to_tell": 15}, "mean_difference": 7.06, "mean_absolute_difference_as_percent_of_the_mean_size": 8.0, "mean_absolute_difference_in_changes_between_members_as_percent_of_their_mean_size": 21.8}, "r²SCAN-D4 against ωB97M-V": {"on_each_member's_sign": {"agree": 18, "disagree": 0}, "on_each_pair's_order": {"agree": 134, "disagree": 0, "too_close_to_tell": 19}, "mean_difference": 1.27, "mean_absolute_difference_as_percent_of_the_mean_size": 3.6, "mean_absolute_difference_in_changes_between_members_as_percent_of_their_mean_size": 19.5}, "ωB97M(2) against ωB97M-V": {"on_each_member's_sign": {"agree": 18, "disagree": 0}, "on_each_pair's_order": {"agree": 138, "disagree": 0, "too_close_to_tell": 15}, "mean_difference": 1.61, "mean_absolute_difference_as_percent_of_the_mean_size": 2.6, "mean_absolute_difference_in_changes_between_members_as_percent_of_their_mean_size": 8.0}, "CCSD(T) against ωB97M-V": {"on_each_member's_sign": {"agree": 18, "disagree": 0}, "on_each_pair's_order": {"agree": 135, "disagree": 0, "too_close_to_tell": 18}, "mean_difference": 1.36, "mean_absolute_difference_as_percent_of_the_mean_size": 2.4, "mean_absolute_difference_in_changes_between_members_as_percent_of_their_mean_size": 10.5}}}, {"quantity": "the saddle point's enthalpy over the separate reactants at 298 K, in kJ/mol", "methods_and_checks": ["Single points, in Gaussian bases, on PBE0-D3(BJ) structures, with shared vibrational and spin–orbit terms. CCSD(T) is in a triple-zeta basis, with MP2's correction to quadruple zeta. A member may never have been made. The check that follows covers only the members that are marked as within it. A check on 9 measured activation energies (of β-hydride elimination from alkyls of B, Al and Ga, and of the decay of SiH4, Si2H6 and GeH4) missed its marks, as only 5 gave a saddle in PBE0. With ωB97M-V added for such saddles, 9 of the same cases give one, and ωB97M-V is off by a mean of 10 kJ/mol (6.3%), and most on Si2H6, whose saddle lies under its products. Its changes between like molecules are 83% off, and too few are clear for a verdict."], "members": [{"member": "SnMe3Et (X = Et)", "ωB97M-V": 330.6, "PBE0-D3(BJ)": 322.4, "r²SCAN-D4": 306.7, "ωB97M(2)": 336.3, "CCSD(T)": 333.1}, {"member": "SnMe3(nPr) (X = nPr, propyl)", "ωB97M-V": 312.2, "PBE0-D3(BJ)": 303.4, "r²SCAN-D4": 287.3, "ωB97M(2)": 316.8, "CCSD(T)": 315.2}, {"member": "SnMe3(iPr) (X = iPr, isopropyl)", "ωB97M-V": 330.0, "PBE0-D3(BJ)": 320.2, "r²SCAN-D4": 305.2, "ωB97M(2)": 335.6, "CCSD(T)": 332.2}, {"member": "SnMe3(nBu) (X = nBu, butyl)", "ωB97M-V": 313.3, "PBE0-D3(BJ)": 304.6, "r²SCAN-D4": 288.7, "ωB97M(2)": 318.1, "CCSD(T)": 316.5}, {"member": "SnMe3(iBu) (X = iBu, isobutyl)", "ωB97M-V": 295.5, "PBE0-D3(BJ)": 286.5, "r²SCAN-D4": 270.3, "ωB97M(2)": 299.7, "CCSD(T)": 299.3}, {"member": "SnMe3(tBu) (X = tBu, tert-butyl)", "ωB97M-V": 333.1, "PBE0-D3(BJ)": 321.3, "r²SCAN-D4": 307.2, "ωB97M(2)": 338.6, "CCSD(T)": 334.9}, {"member": "SnMe3(vinyl) (X = vinyl, vinyl)", "ωB97M-V": 330.9, "PBE0-D3(BJ)": 317.8, "r²SCAN-D4": 303.3, "ωB97M(2)": 335.9, "CCSD(T)": 333.4}, {"member": "SnMe3(NHMe) (X = NHMe, methylamido)", "ωB97M-V": 254.9, "PBE0-D3(BJ)": 246.8, "r²SCAN-D4": 233.9, "ωB97M(2)": 259.7, "CCSD(T)": 258.2}, {"member": "SnMe3(NHEt) (X = NHEt, ethylamido)", "ωB97M-V": 241.8, "PBE0-D3(BJ)": 233.3, "r²SCAN-D4": 219.3, "ωB97M(2)": 245.6, "CCSD(T)": 244.8}, {"member": "SnMe3(NHiPr) (X = NHiPr, isopropylamido)", "ωB97M-V": 234.5, "PBE0-D3(BJ)": 225.7, "r²SCAN-D4": 212.6, "ωB97M(2)": 237.7, "CCSD(T)": 237.2}, {"member": "SnMe3(NMe2) (X = NMe2, dimethylamido)", "ωB97M-V": 253.6, "PBE0-D3(BJ)": 245.6, "r²SCAN-D4": 232.5, "ωB97M(2)": 258.3, "CCSD(T)": 256.8}, {"member": "SnMe3(NEtMe) (X = NEtMe, ethylmethylamido)", "ωB97M-V": 243.1, "PBE0-D3(BJ)": 234.5, "r²SCAN-D4": 220.1, "ωB97M(2)": 246.7, "CCSD(T)": 245.9}, {"member": "SnMe3(NEt2) (X = NEt2, diethylamido)", "ωB97M-V": 244.7, "PBE0-D3(BJ)": 235.1, "r²SCAN-D4": 221.0, "ωB97M(2)": 247.4, "CCSD(T)": 246.7}, {"member": "SnMe3(NiPr2) (X = NiPr2, diisopropylamido)", "ωB97M-V": 234.6, "PBE0-D3(BJ)": 226.0, "r²SCAN-D4": 209.8, "ωB97M(2)": 236.5, "CCSD(T)": 235.7}, {"member": "SnMe3(OMe) (X = OMe, methoxo)", "ωB97M-V": 214.9, "PBE0-D3(BJ)": 205.3, "r²SCAN-D4": 196.9, "ωB97M(2)": 219.5, "CCSD(T)": 219.4}, {"member": "SnMe3(OEt) (X = OEt, ethoxo)", "ωB97M-V": 203.0, "PBE0-D3(BJ)": 193.3, "r²SCAN-D4": 184.3, "ωB97M(2)": 207.2, "CCSD(T)": 207.4}, {"member": "SnMe3(OiPr) (X = OiPr, isopropoxo)", "ωB97M-V": 195.8, "PBE0-D3(BJ)": 186.1, "r²SCAN-D4": 177.4, "ωB97M(2)": 199.2, "CCSD(T)": 199.6}, {"member": "SnMe3(O2CH) (X = O2CH, formato)", "ωB97M-V": 169.1, "PBE0-D3(BJ)": 152.4, "r²SCAN-D4": 143.2, "ωB97M(2)": 170.2, "CCSD(T)": 171.1}], "agreement": {"margin": 4.0, "all methods": {"on_each_member's_sign": {"agree": 18, "disagree": 0}, "on_each_pair's_order": {"agree": 141, "disagree": 0, "too_close_to_tell": 12}}, "PBE0-D3(BJ) against ωB97M-V": {"on_each_member's_sign": {"agree": 18, "disagree": 0}, "on_each_pair's_order": {"agree": 141, "disagree": 0, "too_close_to_tell": 12}, "mean_difference": -9.74, "mean_absolute_difference_as_percent_of_the_mean_size": 3.7, "mean_absolute_difference_in_changes_between_members_as_percent_of_their_mean_size": 3.3}, "r²SCAN-D4 against ωB97M-V": {"on_each_member's_sign": {"agree": 18, "disagree": 0}, "on_each_pair's_order": {"agree": 141, "disagree": 0, "too_close_to_tell": 12}, "mean_difference": -23.1, "mean_absolute_difference_as_percent_of_the_mean_size": 8.8, "mean_absolute_difference_in_changes_between_members_as_percent_of_their_mean_size": 5.2}, "ωB97M(2) against ωB97M-V": {"on_each_member's_sign": {"agree": 18, "disagree": 0}, "on_each_pair's_order": {"agree": 141, "disagree": 0, "too_close_to_tell": 12}, "mean_difference": 4.08, "mean_absolute_difference_as_percent_of_the_mean_size": 1.5, "mean_absolute_difference_in_changes_between_members_as_percent_of_their_mean_size": 2.3}, "CCSD(T) against ωB97M-V": {"on_each_member's_sign": {"agree": 18, "disagree": 0}, "on_each_pair's_order": {"agree": 141, "disagree": 0, "too_close_to_tell": 12}, "mean_difference": 2.88, "mean_absolute_difference_as_percent_of_the_mean_size": 1.1, "mean_absolute_difference_in_changes_between_members_as_percent_of_their_mean_size": 1.7}}}]}